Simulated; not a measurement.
{"formula": "YCuO3", "space_group": "Pnma", "property": "refractive index and optical absorption", "method": {"name": "r²SCAN by independent particles, moved to HSE06's gap, without excitons, local fields, phonons or spin–orbit coupling", "program": "dft"}, "notes": ["The onsets share the error of HSE06's gap. In our one test on a compound with trivalent Cu, Ag or Au, the mixed-valent AgO, HSE06's gap was a few tenths of an eV narrower than the measured one, though it often overstates other metals' gaps between d levels.", "Coordinates of k are in the reciprocal axes of the conventional cell."], "caution": "Some of these results are doubtful; see the notes after them.", "values": {"refractive_index_at_long_wavelengths": 2.73, "electronic_permittivity": 7.43, "refractive_index_at_589_nm": 3.64, "refractive_index_at_589_nm_by_polarisation": {"along a": 3.41, "along b": 3.7, "along c": 3.81}, "birefringence_at_long_wavelengths": 0.23, "birefringence_at_589_nm": 0.402, "abbe_number": null, "onset_of_direct_absorption_at_1_per_μm_eV": 1.85, "onset_above_band_gap_eV": 0.2, "onset_of_direct_absorption_at_10_per_μm_eV": 2.02, "direct_absorption_at_589_nm_per_μm": 14, "efficiency_of_an_ideal_solar_cell_0.5_μm_thick_by_direct_absorption_percent": 24.0}, "structure": {"cell": {"a": 6.22, "b": 6.959, "c": 5.199}, "sites": [["Y", "4c", 0.1039, 0.25, 0.4757], ["Cu", "4a", 0, 0, 0], ["O", "4c", 0.4555, 0.25, 0.6192], ["O", "8d", 0.155, 0.5495, 0.7074]], "relaxed_in": "r²SCAN", "starting_structure": "a calculated one from the Materials Project"}, "ground_state": {"method": "r²SCAN", "program": "dft", "energy_above_hull_meV_per_atom": 31, "magnetic_order": "none"}, "notes_on_the_results": {"notes": ["The shift to HSE06's gap, of 1.14 eV, is probably set by d or f levels. It would then be false for the other transitions, and this spectrum far from the real one.", "Every transition is moved up by 1.14 eV, which makes the least direct gap 1.71 eV, as in HSE06. The band gap in HSE06 is 1.65 eV, and without phonons nothing is absorbed between the two.", "The transition across r²SCAN's least direct gap, at a point near k = (0.11, 0, 0.3), is forbidden or nearly so: its Kane energy 2|p|²/m is under 0.01 eV. No transition at that point up to 3.0 eV higher has a mean Kane energy of 1 eV.", "Some polarisation reaches 1 per μm at 1.76 eV, and at 1.91 eV all of them do, a spread of 0.15 eV. By axis, it is first reached at 1.86 eV along a, 1.76 eV along b and 1.91 eV along c. In between, the strongest absorption falls back to 0.92 per μm, at 1.81 eV.", "Up to 9 eV, the mean ε₂, smoothed, has peaks of 9.0 at 2.6 eV and 8.7 at 3.4 eV.", "Light of 589 nm lies above the direct gap, so the index there is the real part of a complex one, which we haven't tested and which can change fast with the wavelength. The mean index doesn't rise from 656 nm to 486, where it is 3.53 and 3.30, so it has no Abbe number.", "Sunlight (AM1.5G) offers 24.2 mA/cm² above the band gap of 1.65 eV, of which a film 500 nm thick on a mirror, with no reflection at its front, absorbs 19.4 by direct transitions. With only the radiative loss of a perfect absorber with that gap, a film's efficiency would be 24.0%. That is as uncertain as the absorption near the edge.", "The shift exceeds the gap that it corrects, so the strength of the absorption near the edge is uncertain.", "If this gap lies between the filled and the empty d levels of Cu, HSE06 may overstate it, since in pyrite it sets such levels over 1 eV farther apart than GW does (Zhang and Jiang, 2021, Front. Chem. 9, 747972). The onsets would then be too high, and the index too low.", "In hindsight, the test on AgO probably shows no error of HSE06's.", "The remaining notes are on the crystal's structure and ground state.", "Another structure of this formula, one from Alexandria in space group Pbcm, lies 23 meV per atom below the crystal.", "In r²SCAN, a gap as narrow as this crystal's is often half the real one, or less."], "on_the_method": {"known_error": "In our test on pyrite, in which so large a shift was set by d levels, this method put the edge of absorption over 1 eV too high."}}, "run_times": {"this_property": ["HSE06 single point with band energies (20 atoms, 90 k-points, bands at 7 k-points): 44 s on 16 vCPUs (AMD EPYC).", "r²SCAN single point with independent-particle optics, 2 runs (20 atoms, 160 k-points): 29 s (1 k-point for the optics, 45 empty bands) and 7.2 min (73 empty bands) on 4 vCPUs (AMD EPYC).", "Together these used 43 vCPU-minutes."]}}